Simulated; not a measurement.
{"formula": "Na2MnUN4", "space_group": "P2/m", "property": "Bader charges", "method": {"name": "r²SCAN, with Bader's analysis of the density", "program": "our DFT code", "known_error": "In our tests on over 100 crystals, our DFT code's and VASP's mean charges of an element differed by 0.01 e in the median, and by about 0.3 e at most, in perchlorates, where our DFT code's match a calculation with all the electrons."}, "notes": ["Sites are numbered by element in the order of the structure's list, and are given only where an element's atoms differ by 0.05 e or more.", "A Bader charge is not an oxidation state: in a salt it's usually smaller, and in an alloy it also counts how the atoms share the space.", "Our own script averages the atoms' charges, and gives any maximum of the density on a bond between two like atoms of a non-metal or metalloid to those atoms.", "The values leave out spin–orbit coupling.", "The remaining notes are on the crystal's structure and ground state.", "One of its competing phases is an azide, and r²SCAN makes azides too stable beside N₂. So an azide can seem stable though the real one would release energy by giving off N₂.", "In our tests against measurement, r²SCAN bound U₂N₃ too strongly, by 0.12 to 0.15 eV per atom, though it had UN's formation energy right.", "With spin–orbit coupling a gap in r²SCAN is usually too narrow, so it needn't be nearer the real one than the gap without.", "r²SCAN can choose the wrong magnetic order, or give one to a crystal that really has none."], "caution": "The crystal's structure or ground state is in some doubt; see the notes after the results.", "values": {"mean_charges_e": {"Na": 0.84, "Mn": 1.6, "U": 2.47, "N": -1.44}, "charges_of_unlike_sites_e": {"N1": -1.41, "N2": -1.47}, "mean_basin_volumes_Å3": {"Na": 8.3, "Mn": 8.5, "U": 14.8, "N": 14.9}}, "structure": {"cell": {"a": 5.32, "b": 3.336, "c": 5.879, "beta": 107.4}, "sites": [["Na", "1a", 0, 0, 0], ["Na", "1e", 0.5, 0.5, 0], ["Mn", "1f", 0, 0.5, 0.5], ["U", "1g", 0.5, 0, 0.5], ["N", "2m", 0.2202, 0, 0.6864], ["N", "2n", 0.259, 0.5, 0.3105]], "relaxed_in": "r²SCAN", "starting_structure": "a calculated one from the Alexandria database"}, "ground_state": {"method": "r²SCAN", "program": "our DFT code", "energy_above_hull_meV_per_atom": 9, "magnetic_order": "antiferromagnetic"}, "notes_on_the_results": {"notes": ["The remaining notes are on the crystal's structure and ground state.", "Without a U, the gap in r²SCAN of a compound with moments on an open d shell can be several times too narrow."]}, "run_times": {"this_property": ["Our DFT code, r²SCAN single point with Bader charges (16 atoms, 231 k-points, spin-polarised): 26 s on 16 vCPUs (Intel Xeon)."]}}